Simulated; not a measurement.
{"formula": "YHg3", "space_group": "P6_3/mmc", "property": "Bader charges", "method": {"name": "r²SCAN, with Bader's analysis of the density", "program": "our DFT code", "known_error": "In our tests on over 100 crystals, our DFT code's and VASP's mean charges of an element differed by 0.01 e in the median, and by about 0.3 e at most, in perchlorates, where our DFT code's match a calculation with all the electrons."}, "notes": ["A Bader charge is not an oxidation state: in a salt it's usually smaller, and in an alloy it also counts how the atoms share the space.", "Our own script averages the atoms' charges, and gives any maximum of the density on a bond between two like atoms of a non-metal or metalloid to those atoms.", "Electrons between the atoms, as in an electride, count as an atom's unless the density has a maximum there.", "The values leave out spin–orbit coupling."], "values": {"mean_charges_e": {"Y": 1.73, "Hg": -0.58}, "mean_basin_volumes_Å3": {"Y": 16.1, "Hg": 25.8}}, "structure": {"cell": {"a": 6.611, "c": 4.941}, "sites": [["Y", "2c", "1/3", "2/3", 0.25], ["Hg", "6h", 0.8347, 0.6694, 0.25]], "relaxed_in": "r²SCAN", "starting_structure": "a measured one from the Crystallography Open Database"}, "ground_state": {"method": "r²SCAN", "program": "our DFT code", "energy_above_hull_meV_per_atom": 0, "magnetic_order": "none"}, "run_times": {"this_property": ["Our DFT code, r²SCAN single point with Bader charges (8 atoms, 640 k-points): 20 s on 4 vCPUs (AMD EPYC)."]}}